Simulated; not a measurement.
{"fragment": "AlF3", "formula": "AlF3", "face": "Ru(0001)", "about": "Part of a network of reactions for the thermal atomic layer deposition of Ru on itself. The slab was cut from the crystal at rev-vdW-DF2's lattice (a = 2.711, c = 4.276 Å), and is 6.4 Å thick, with its lowest 50% of atoms held. In rev-vdW-DF2's tests of this slab with Cl, CO and an adatom, a finer k-mesh than the energies' moved an energy of adsorption by up to 0.01 eV (0.5%), a wider cell (where the site was the same) by 0.01 eV (0.6%), and more held layers by 0.07 eV (3.3%), where the percentages are of those energies' mean size.", "method": "Plane-wave PAW DFT. rev-vdW-DF2 made the structures and vibrations, from starts that learned potentials proposed, and r²SCAN+rVV10, optB88-vdW and RPBE are single points on those structures. optB88-vdW is close kin to rev-vdW-DF2, so their agreement shows little, and RPBE has no dispersion, so it binds large fragments too weakly. A star marks what is adsorbed. Each fragment is alone in its cell on a clean face, where a film that grows is crowded and rough. Energies are electronic, with no zero-point energy unless they say so. The slab is Ru64, with its lowest 32 atoms held, in a cell of 1.02 nm² by 22.5 Å, with a dipole correction. Its k-mesh is 2×2 shifted for structures and 3×3 shifted for energies, which are extrapolated from a Gaussian smearing of 0.2 eV. Each energy had a search for lower electronic states. rev-vdW-DF2's also tested for a magnet, and the other methods have spin only where it found one. Free molecules and solids were relaxed in rev-vdW-DF2 too, in cells and meshes of their own, and each method has one cutoff for them and the slab. Atoms count as bonded within 1.22 times the sum of their covalent radii plus 0.1 Å, and hollows of different stacking aren't told apart. Wavenumbers are with the slab held still, so by the reduced mass the stretch of a bond to one of its atoms is too low, by up to about half where that atom is much the lighter.", "search": "The learned potential PET-MAD relaxed 112 starts, which were made by docking it at random sites. It then tried 64 changes to the lowest. Another learned potential relaxed 144 more starts. DFT relaxed 3 of the proposed structures.", "known_errors": ["Against 9 binding energies of H, O and small molecules on Ru, Rh and Ir, derived from measurements, the mean absolute error was 0.33 eV (29% of the mean size) in rev-vdW-DF2, 0.49 (43%) in r²SCAN+rVV10, 0.33 (29%) in optB88-vdW and 0.29 (25%) in RPBE. In rev-vdW-DF2, all of them were too strong. RPBE's error is mostly that of NH₃ and two alkanes, which it binds too weakly or not at all. In rev-vdW-DF2, 7 differences between them of over 0.2 eV (0.61 on average) were 25% off, and 100% had the right sign. So rev-vdW-DF2 missed our pass mark (0.2 eV and 25%, with differences under 50% off and 85% right in sign). Trends between faces are barely tested. No measured case had a halogen, a precursor or a large ligand, or was on Mo or a compound.", "In all 26 whole reactions that were checked against tabulated enthalpies (of metal halides, carbonyls and RuO₄), all four methods put the way from the gaseous precursor to the film too far uphill, by a mean 1.6 to 1.9 eV a molecule (47% to 57% of the mean size). Their spread doesn't show this error, and how it's shared among the steps is unknown.", "A random 75 early fragments were searched again, about three times as hard and from another seed. In rev-vdW-DF2 that found a state over 0.1 eV lower (3% of a mean formation energy) in 6 of them, by at most 0.8 eV. The larger ones among them had had about 50 to 65 starts on PET-MAD, where later ones have 112."], "adsorption_energy_eV": {"reaction": "AlF3(g) → AlF3*", "rev-vdW-DF2": -1.55, "r²SCAN+rVV10": -1.98, "optB88-vdW": -1.59, "RPBE": -0.83, "range": "1.15 eV, 77% of their mean size (0.43 eV without RPBE)", "signs": "agree"}, "formation_energy_eV": {"reaction": "Al(solid) + 3 HF(g) → AlF3* + 1.5 H2(g)", "rev-vdW-DF2": -5.27, "r²SCAN+rVV10": -5.77, "optB88-vdW": -5.65, "RPBE": -4.34, "range": "1.43 eV, 27% of their mean size (0.50 eV without RPBE)", "signs": "agree"}, "desorption": {"about": "Whole, by detailed balance with an ideal gas, assuming that every collision sticks with no barrier, on 15 sites a nm². It may react sooner. The adsorbate's atoms vibrate harmonically on a rigid slab, with imaginary modes and those under 50 cm⁻¹ raised to that, which understates the entropy of what is loosely bound.", "°C": [200, 300, 400], "rev-vdW-DF2_zero_point_change_on_adsorbing_eV": 0.02, "free_energy_of_adsorption_at_10_Pa_eV": {"rev-vdW-DF2": [-0.32, -0.07, 0.17], "r²SCAN+rVV10": [-0.74, -0.5, -0.25], "optB88-vdW": [-0.35, -0.11, 0.14], "RPBE": [0.41, 0.66, 0.9]}, "log10_rate_constant_per_s": {"rev-vdW-DF2": [0.6, 3.3, 5.1], "r²SCAN+rVV10": [-4.0, -0.5, 2.0], "optB88-vdW": [0.2, 3.0, 4.9], "RPBE": [8.3, 9.7, 10.6], "range": [12.3, 10.2, 8.6], "range_without_RPBE": [4.6, 3.8, 3.1]}}, "in_rev-vdW-DF2": {"bonded": "Al to 3 Ru; F to 1 Ru (×2)", "bonds_to_the_slab_Å": {"Al1–Ru(s)": [2.59, 2.93, 2.93], "F2–Ru(s)": [2.23], "F4–Ru(s)": [2.23]}, "own_bonds_Å": {"Al1–F2": 1.75, "Al1–F3": 1.66, "Al1–F4": 1.75}, "bader_charge_e": -0.11, "bader_charges_e": {"Al1": 2.4, "F2": -0.82, "F3": -0.87, "F4": -0.82}, "work_function_eV": {"clean": 5.3, "with_it": 6.06}, "d_band_centre_of_the_bonded_atoms_when_clean_eV": -1.46, "largest_move_of_a_slab_atom_Å": 0.04, "wavenumbers_cm-1": "60 81 92 107 169 197 212 270 352 551 611 826", "structure_Å": "Al1 0.00 0.00 2.31; F2 -1.65 -0.60 2.26; F3 0.82 -0.47 3.67; F4 -0.30 1.73 2.26; Ru(s) -1.74 -0.59 0.03; Ru(s) 1.02 -0.59 0.00; Ru(s) -0.36 1.80 0.03"}, "run_times": ["a search for a fragment's poses with the learned potential PET-MAD (68 atoms): 391 s on 16 vCPUs (Intel Xeon).", "relaxations with a learned potential, and not DFT (68 atoms): 21 s on one shared H100.", "rev-vdW-DF2 relaxation of a slab, 4 runs (64 to 68 atoms): 29 to 254 s each on 16 vCPUs (AMD EPYC, Intel Xeon).", "rev-vdW-DF2 single point on a slab, with a search for lower electronic states, 3 runs (64 to 68 atoms): 16 to 319 s each on 16 vCPUs (AMD EPYC, Intel Xeon).", "r²SCAN+rVV10 single point on a slab, with a search for lower electronic states, 2 runs (64 to 68 atoms): 130 to 420 s each on 16 vCPUs (AMD EPYC, Intel Xeon).", "optB88-vdW single point on a slab, with a search for lower electronic states, 2 runs (64 to 68 atoms): 32 to 55 s each on 16 vCPUs (AMD EPYC).", "RPBE single point on a slab, with a search for lower electronic states, 2 runs (64 to 68 atoms): 24 to 46 s each on 16 vCPUs (AMD EPYC, Intel Xeon).", "rev-vdW-DF2 force constants of an adsorbate by finite differences in the DFT code (68 atoms): 651 s on 16 vCPUs (Intel Xeon)."]}